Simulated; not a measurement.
{"formula": "PtCu2Au2", "space_group": "Cmmm", "property": "optical response and colour of a metal", "method": {"name": "r²SCAN", "program": "dft", "known_error": "In our tests on 21 metals, its reflectance near 633 nm missed the measured one by 4 percentage points in the median, but by 19 to 28 in copper, TiN and AuAl₂, and in an earlier test by 38 in VN."}, "notes": ["The spectrum is that of independent particles, without local fields or spin–orbit coupling. The free electrons' damping isn't calculated, but taken as 0.1 eV. The transitions between bands are smeared by 0.1 eV, and their lifetimes, which would smooth peaks and dips, are left out.", "A reflectance is a flat surface's at normal incidence, and the colour is that of its mirror reflection in daylight. They and ε are means over polarisations. The film is free-standing and has that mean ε, and the sunlight is AM1.5G. The sphere is far smaller than the wavelength, and a value for a range is a mean over photon energy.", "r²SCAN puts the filled d bands of Cu and Au too high, so any transitions from them begin too low, in a true metal by some tenths of an eV.", "The lowest plasmon is taken as the first energy at which ε₁ rises through zero with an ε₂ under 2, or under 5 if that zero is sharp."], "caution": "The crystal's structure or ground state is in some doubt; see the notes after the results.", "structure": {"cell": {"a": 2.805, "b": 19.158, "c": 2.791}, "sites": [["Pt", "2a", 0, 0, 0], ["Cu", "4j", 0, 0.4101, 0.5], ["Au", "4i", 0, 0.1851, 0]], "relaxed_in": "r²SCAN", "starting_structure": "a calculated one from the Alexandria database"}, "values": {"unscreened_plasma_energy_of_free_electrons_eV": 7.04, "least_unscreened_plasma_energy_over_polarisations_eV": 6.86, "polarisation_of_plasmon_and_onset": "none, as they are those of the mean ε", "lowest_plasmon_eV": null, "interband_onset_eV": null, "reflectance_percent": {"450 nm": 54, "550 nm": 60, "633 nm": 62, "650 nm": 62}, "permittivity_at_633_nm": {"ε1": -8.1, "ε2": 17}, "interband_ε2": {"0.5 eV": 52, "0.75 eV": 29, "1 eV": 23, "1.25 eV": 18, "1.5 eV": 15, "2 eV": 16, "3 eV": 11, "5 eV": 5.7}, "plasmonic_quality_−ε1/ε2_at_633_nm": 0.46, "colour_CIELAB": {"L*": 82, "a*": 1, "b*": 5, "C*": 5}, "sunlight_absorbed_by_an_opaque_piece_percent": 31, "daylight_through_a_10_nm_film_percent": 28, "width_of_hyperbolic_range_eV": 0.0, "absorption_of_a_small_sphere_in_water_um2_per_um3": {"400 to 700 nm": 20, "700 to 1350 nm": 4.9}, "mean_interband_ε2_from_800_to_2500_nm": 25}, "ground_state": {"method": "r²SCAN", "program": "dft", "energy_above_hull_meV_per_atom": 16, "magnetic_order": "none"}, "notes_on_the_results": {"notes": ["The free electrons' plasma energy is 7.04 eV (7.1 along a, 6.9 along b and 7.1 along c). The mean ε₁ first rises through zero at 7.83 eV, but with an ε₂ of 3.2 that is too damped to count as a plasmon. With such a loss a zero counts only if its width is under a fifth of its energy, and this one's width is more than that energy. The mean ε has no plasmon up to 24 eV.", "The mean ε₂ of the transitions between bands is already over 1 at 0.3 eV, the lowest energy that is looked at, so no onset is given.", "At 633 nm, depending on the polarisation, it reflects 63% along a, 64% along b and 60% along c, a contrast of 3 points by the unrounded values.", "The absorption of a small sphere of it in water has no strong, clear peak between 0.5 and 5 eV, but rises to 80 μm² per μm³ by 5 eV. The sphere's plasmon needs ε₁ near −3.5 and a small ε₂.", "From 6.01 eV to 8 eV, the highest that is looked at, ε₁ is negative for one polarisation and positive for another. But to count as hyperbolic it has to be larger in size than ε₂ in both, and no such range is 0.05 eV wide. Within that stretch it comes nearest at 7.99 eV, where ε is −0.42 + 3.0i along a, 0.39 + 3.4i along b and 0.24 + 3.0i along c.", "The remaining notes are on the crystal's structure and ground state.", "Another structure of this formula, one from our own calculations in space group I4/mmm, lies 16 meV per atom below the crystal."]}, "run_times": {"this_property": ["r²SCAN single point with independent-particle optics (5 atoms, 720 k-points, 360-point k-mesh for the optics, 78 bands, k·p interpolation between the k-points): 94 s on 4 vCPUs (AMD EPYC)."]}}